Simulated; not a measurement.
{"formula": "Tl3MgHg2F9", "space_group": "P-3m1", "property": "Bader charges", "method": {"name": "r²SCAN, with Bader's analysis of the density", "program": "our DFT code", "known_error": "In our tests on over 100 crystals, our DFT code's and VASP's mean charges of an element differed by 0.01 e in the median, and by about 0.3 e at most, in perchlorates, where our DFT code's match a calculation with all the electrons."}, "notes": ["Sites are numbered by element in the order of the structure's list, and are given only where an element's atoms differ by 0.05 e or more.", "A Bader charge is not an oxidation state: in a salt it's usually smaller, and in an alloy it also counts how the atoms share the space.", "Our own script averages the atoms' charges, and gives any maximum of the density on a bond between two like atoms of a non-metal or metalloid to those atoms.", "The values leave out spin–orbit coupling.", "The remaining notes are on the crystal's structure and ground state.", "Without spin–orbit coupling, the gap in r²SCAN of a halide of Tl or Pb is typically about 10% too narrow.", "With spin–orbit coupling a gap in r²SCAN is usually too narrow, so it needn't be nearer the real one than the gap without."], "structure": {"cell": {"a": 6.181, "c": 7.483}, "sites": [["Tl", "1a", 0, 0, 0], ["Tl", "2d", "1/3", "2/3", 0.3151], ["Mg", "1b", 0, 0, 0.5], ["Hg", "2d", "1/3", "2/3", 0.8072], ["F", "3e", 0.5, 0, 0], ["F", "6i", 0.1508, 0.8492, 0.6539]], "relaxed_in": "r²SCAN", "starting_structure": "a calculated one from the Alexandria database"}, "values": {"mean_charges_e": {"Tl": 0.89, "Mg": 1.79, "Hg": 1.32, "F": -0.79}, "charges_of_unlike_sites_e": {"F1": -0.75, "F2": -0.81}, "mean_basin_volumes_Å3": {"Tl": 27.6, "Mg": 4.4, "Hg": 16.9, "F": 14.1}}, "ground_state": {"method": "r²SCAN", "program": "our DFT code", "energy_above_hull_meV_per_atom": 27, "magnetic_order": "none"}, "run_times": {"this_property": ["Our DFT code, r²SCAN single point with Bader charges (15 atoms, 144 k-points): 19 s on 4 vCPUs (Intel Xeon)."]}}